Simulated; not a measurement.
{"formula": "Ba2PtH6", "space_group": "Cmce", "property": "electric field gradients and quadrupole couplings", "method": {"name": "r²SCAN", "program": "dft", "known_error": "In our tests on 74 crystals, 83 quadrupole couplings of various elements lay typically 10% from the measured ones, and within 25% four times in five, though small ones can be far off."}, "notes": ["The gradients are for atoms at rest. Vzz is the tensor's principal value of largest size. A coupling is the size of eQVzz/h, for the isotope's tabulated quadrupole moment Q (Stone, IAEA, INDC(NDS)-0833, 2021). A site's number counts its element's sites in the structure's order.", "Spin–orbit coupling is left out, which can move the gradients at and beside Pt. In our tests it moved some heavy elements' by next to nothing, and Bi's in Bi₂Se₃ by over half.", "Our tests had no ²H.", "The remaining notes are on the crystal's structure and ground state.", "The gap in r²SCAN is typically 20 to 30% too narrow, by our tests."], "structure": {"cell": {"a": 14.505, "b": 5.991, "c": 5.992}, "sites": [["Ba", "8d", 0.3584, 0, 0], ["Pt", "4a", 0, 0, 0], ["H", "8d", 0.114, 0, 0], ["H", "8e", 0.25, 0.2502, 0.25], ["H", "8f", 0, 0.1965, 0.1965]], "relaxed_in": "r²SCAN", "starting_structure": "a calculated one from the Materials Project"}, "values": {"sites": {"Ba": {"Vzz_1e21_V_per_m2": 1.5, "asymmetry": 0.08, "Vzz_axis": "along a", "isotope": "137Ba", "quadrupole_coupling_size_MHz": 8.56, "highest_NQR_line_MHz": 4.29}, "Pt": {"Vzz_1e21_V_per_m2": null}, "H1": {"Vzz_1e21_V_per_m2": 1.16, "asymmetry": 0.03, "isotope": "2H", "quadrupole_coupling_size_MHz": 0.08, "highest_NQR_line_MHz": 0.06}, "H2": {"Vzz_1e21_V_per_m2": 0.031, "asymmetry": 0.0, "isotope": "2H", "quadrupole_coupling_size_MHz": 0.0021, "highest_NQR_line_MHz": 0.0016}, "H3": {"Vzz_1e21_V_per_m2": 0.99, "asymmetry": 0.05, "isotope": "2H", "quadrupole_coupling_size_MHz": 0.068, "highest_NQR_line_MHz": 0.052}}}, "ground_state": {"method": "r²SCAN", "program": "dft", "energy_above_hull_meV_per_atom": 0, "magnetic_order": "none"}, "notes_on_the_results": {"notes": ["In 10²¹ V/m², Vzz comes out as +62.8 (asymmetry 0.09) at Pt. That isn't given as a value, since it's what is left of large parts that cancel, on which our codes have disagreed."]}, "run_times": {"this_property": ["r²SCAN single point with electric field gradients (18 atoms, 160 k-points): 12 s on 4 vCPUs (AMD EPYC)."]}}